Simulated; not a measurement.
{"formula": "MgMnIr4Ga2", "space_group": "P4/mmm", "property": "relaxed structure and formation energy", "method": {"name": "r²SCAN", "program": "our DFT code", "known_error": "On magnetic metals in our tests, it missed measured formation enthalpies by 0.08 eV per atom and volumes by 2% on average. Its competing phases and elements may have used any of our builds. Put on one zero, their energies agreed within 0.13 meV per atom in nine of ten, but about one magnetic run in fifty ended in another state."}, "notes": ["A learned potential took the relaxation's first steps, and DFT finished it. No distortion of lower symmetry was looked for, except any that an order of spins or orbitals brings, so the crystal may be unstable against one.", "The values with spin–orbit coupling rest on a further run, with no atom moved and the spins started along c. All the others leave it out. In our tests on six compounds, our DFT code and VASP differed by 0.01 eV per atom on average in the coupling's effect on the formation energy.", "The hull is built from a list of measured and predicted phases of these elements, in the same method. Most of those were relaxed by a learned potential and then loosely by DFT, which in a few left the potential's cell as it was.", "In our tests the cohesive energies of 22 transition metals missed by 0.4 eV per atom on average, and a compound carries its elements' errors in proportion.", "The states at the Fermi level are averaged over about 0.1 eV.", "A label such as Ga1 counts that element's sites, in the structure's order.", "Our list of phases has no other structure of this formula, so none was compared.", "r²SCAN can give a metal moments that are too large, or that the real one lacks, and can choose the wrong order."], "values": {"formation_energy_eV_per_atom": -0.524, "energy_above_hull_meV_per_atom": 0, "cohesive_energy_eV_per_atom": 5.41, "band_gap_eV": 0.0, "states_at_fermi_level_per_eV_per_atom": 0.37, "unenhanced_sommerfeld_coefficient_mJ_per_K2_per_mol_of_atoms": 0.87, "density_g_per_cm3": 14.74, "volume_Å3_per_atom": 13.91, "magnetic_order": "antiferromagnetic", "kind_of_order_is_decided_in_this_method": true, "net_moment_μB_per_formula_unit": 0.0, "formation_energy_with_spin_orbit_eV_per_atom": -0.499, "band_gap_with_spin_orbit_eV": 0.0, "states_at_fermi_level_with_spin_orbit_per_eV_per_atom": 0.38, "dimensions_of_bonding": 3, "is_polar": false, "nearest_neighbours_Å": {"Ir–Ga": 2.61, "Mn–Ir": 2.61, "Mg–Ir": 2.64}, "neighbours": {"Mg": "8 Ir at 2.64 Å and 6 Ga at 3.03 Å", "Mn": "8 Ir at 2.61 Å and 6 Ga at 3.03 Å", "Ir": "2 Mn at 2.61 Å, 4 Ga (2 at 2.61 and 2 at 2.64 Å), 2 Mg at 2.64 Å and 6 Ir (1 at 2.97, 4 at 3.03 and 1 at 3.09 Å)", "Ga1": "8 Ir at 2.61 Å, 2 Mg at 3.03 Å and 4 Mn at 3.03 Å", "Ga2": "8 Ir at 2.64 Å, 2 Mn at 3.03 Å and 4 Mg at 3.03 Å"}, "lowest_mixture_of_other_formulas": [{"formula": "MgIr4Ga3", "space_group": "R-3m", "share_of_atoms": 0.5, "formation_energy_eV_per_atom": -0.534, "structure_is_by_analogy": true}, {"formula": "MnIr", "space_group": "P4/mmm", "share_of_atoms": 0.25, "formation_energy_eV_per_atom": -0.471, "structure_is_by_analogy": true}, {"formula": "MgIr2Ga", "space_group": "Fm-3m", "share_of_atoms": 0.25, "formation_energy_eV_per_atom": -0.51, "structure_is_from": "the Materials Project"}], "energy_above_that_mixture_meV_per_atom": -12}, "structure": {"cell": {"a": 4.285, "c": 6.06}, "sites": [["Mg", "1a", 0, 0, 0], ["Mn", "1d", 0.5, 0.5, 0.5], ["Ir", "4i", 0, 0.5, 0.255], ["Ga", "1b", 0, 0, 0.5], ["Ga", "1c", 0.5, 0.5, 0]], "relaxed_in": "r²SCAN", "before_relaxation": {"source": "a calculated one from the Open Quantum Materials Database", "space_group": "P4/mmm", "cell": {"a": 4.314, "c": 6.099}, "sites": [["Mg", "1a", 0, 0, 0], ["Mn", "1d", 0.5, 0.5, 0.5], ["Ir", "4i", 0, 0.5, 0.2557], ["Ga", "1b", 0, 0, 0.5], ["Ga", "1c", 0.5, 0.5, 0]]}}, "notes_on_the_results": {"notes": ["The formation energy is relative to hcp Mg, antiferromagnetic δ-Mn (lower in r²SCAN than its usual form), fcc Ir and α-Ga.", "The relaxed crystal is itself among the listed phases, one from OQMD."]}, "run_times": {"relaxation_and_ground_state": ["The learned potential PET-OMat, first guess at the structure, which DFT may not use (8 atoms): 12 s on 4 vCPUs (AMD EPYC).", "Our DFT code, r²SCAN single point, 9 runs (spin-polarised): from 11 s (8 atoms, 400 k-points, light settings) to 27 s (16 atoms, 196 k-points, light settings) on 4 vCPUs (AMD EPYC), summing to 2.5 min.", "Our DFT code, r²SCAN single point, 4 runs (16 atoms, spin-polarised): from 13 s (250 k-points, light settings) to 24 s (384 k-points) on 16 vCPUs (AMD EPYC), summing to 68 s.", "Our DFT code, r²SCAN relaxation, 3 runs (spin-polarised): from 11 s (8 atoms, 360 k-points, 5 steps) to 36 s (16 atoms, 384 k-points, 5 steps) on 16 vCPUs (AMD EPYC), summing to 59 s.", "Our DFT code, r²SCAN single point with band energies (16 atoms, 384 k-points, bands at 168 k-points, spin-polarised): 28 s on 16 vCPUs (AMD EPYC).", "Our DFT code, r²SCAN single point with density of states (16 atoms, 105 k-points, 840-point k-mesh for the density of states, spin-polarised): 21 s on 16 vCPUs (AMD EPYC).", "Our DFT code, r²SCAN+SOC single point with density of states (16 atoms, 105 k-points, 840-point k-mesh for the density of states): 95 s on 16 vCPUs (AMD EPYC).", "Together these used 83 vCPU-minutes."]}}